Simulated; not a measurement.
{"formula": "KCu4AsS4", "space_group": "P2_1", "property": "relaxed structure and ground state", "method": {"name": "vdW-DF3-opt2", "program": "VASP 6.6.1", "in_general": "The crystal is relaxed with density functional theory in VASP, a plane-wave PAW code, using vdW-DF3-opt2, a nonlocal van der Waals functional, with spin. DFT starts from a learned potential's guess (PET-MAD or PET-OMat) where that lies near the starting structure, and from the starting structure too where the guess goes far. A few collinear magnetic orders are tried wherever a moment survives, and the relaxation keeps the starting symmetry unless such an order lowers it. All this is at 0 K, for perfectly ordered crystals, without zero-point energy, spin–orbit coupling or a Hubbard U. VASP gives the energies, forces and stresses, and our own optimiser moves the atoms and the cell, with the stress corrected for the finite cutoff."}, "values": {"volume_Å3_per_atom": 19.21, "density_g_per_cm3": 4.29, "formation_energy_eV_per_atom": -0.42, "band_gap_eV": 1.18, "least_direct_gap_eV": 1.21, "magnetic_order": "none"}, "structure": {"cell": {"a": 6.479, "b": 6.367, "c": 9.533, "beta": 102.37}, "sites": [["K", "2a", 0.1768, 0, 0.1377], ["Cu", "2a", 0.1327, 0.4935, 0.3873], ["Cu", "2a", 0.2067, 0.1424, 0.545], ["Cu", "2a", 0.4232, 0.1166, 0.8765], ["Cu", "2a", 0.4782, 0.8555, 0.5153], ["As", "2a", 0.3032, 0.642, 0.7474], ["S", "2a", 0.0363, 0.4404, 0.6034], ["S", "2a", 0.1102, 0.9073, 0.8117], ["S", "2a", 0.3375, 0.4389, 0.951], ["S", "2a", 0.4388, 0.6254, 0.3388]], "relaxed_in": "vdW-DF3-opt2", "starting_structure": "a measured one from the Crystallography Open Database", "before_relaxation": {"space_group": "P2_1", "cell": {"a": 6.616, "b": 6.387, "c": 9.557, "beta": 103.38}, "sites": [["K", "2a", 0.1787, 0, 0.1367], ["Cu", "2a", 0.1379, 0.4965, 0.3891], ["Cu", "2a", 0.2065, 0.1414, 0.5634], ["Cu", "2a", 0.426, 0.1211, 0.8755], ["Cu", "2a", 0.4773, 0.8515, 0.5144], ["As", "2a", 0.2947, 0.6365, 0.7478], ["S", "2a", 0.035, 0.4436, 0.6034], ["S", "2a", 0.1169, 0.9042, 0.8069], ["S", "2a", 0.3341, 0.4398, 0.9491], ["S", "2a", 0.4385, 0.6191, 0.3415]]}}, "measured": ["Measured at an unlisted temperature: a = 6.616 Å, b = 6.387 Å, c = 9.557 Å and β = 103.38° (Yao et al., Journal of Solid State Chemistry, 2012; COD 1562758). The relaxed volume is 2.2% smaller. In the measured cell, the relaxed fractional coordinates put every atom within 0.18 Å of its measured place."], "notes_on_the_results": {"notes": ["Relaxed KCu₄AsS₄: space group P2_1, 20 atoms in the primitive cell, 19.21 Å³ per atom, 4.29 g/cm³", "Neighbours: K has 7 S at 3.10 to 3.59 Å, 2 Cu at 3.32 and 3.58 Å and 1 As at 3.43 Å [1 more As at 3.63 Å]. Cu1 has 4 S (3 at 2.26 to 2.30 and 1 at 3.06 Å) and 3 Cu (1 at 2.60, 1 at 2.64 and 1 at 2.68 Å) [CuS₄, with angles of 87 to 130°]. Cu2 has 3 S (1 at 2.28, 1 at 2.32 and 1 at 2.33 Å) and 4 Cu at 2.59 to 2.68 Å [1 more S at 3.13 Å]. Cu3 has 4 S at 2.28 to 2.41 Å [CuS₄ tetrahedron, angles 104 to 114°]. Cu4 has 2 S at 2.20 Å (167° apart), 3 Cu (1 at 2.59, 1 at 2.62 and 1 at 2.64 Å) and 1 As at 3.02 Å. As has 3 S (1 at 2.26, 1 at 2.30 and 1 at 2.35 Å), 2 Cu at 3.02 and 3.29 Å and 1 K at 3.43 Å. S1 has 4 Cu (3 at 2.28 to 2.32 and 1 at 3.06 Å), 1 As at 2.35 Å and 1 K at 3.10 Å. S2 has 2 Cu at 2.26 and 2.39 Å, 1 As at 2.26 Å and 2 K at 3.10 and 3.29 Å. S3 has 2 Cu at 2.28 and 2.30 Å, 1 As at 2.30 Å and 3 K (1 at 3.28, 1 at 3.45 and 1 at 3.59 Å). S4 has 5 Cu at 2.20 to 2.41 Å and 1 K at 3.29 Å.", "DFT ends in this structure both from the starting structure and from a learned potential's guess.", "Formation energy: −0.420 eV per atom, from bcc K (space group Im-3m), fcc Cu (space group Fm-3m), grey As (space group R-3m) and orthorhombic S₈ (space group Fddd).", "Magnetism: no moments survive from a start with parallel spins.", "Band gap (vdW-DF3-opt2): 1.18 eV, indirect, from a point near k = (0.16, 0, −0.14) to the zone-boundary point k = (0, 0, 0.5). The least direct gap is 1.21 eV, at a point near k = (0.19, 0, −0.21). Here k is in the reciprocal axes of the conventional cell."]}, "run_times": {"this_calculation": ["VASP, vdW-DF3-opt2 single point, 3 runs (20 atoms): from 43 s (12 k-points, spin-polarised, light settings) to 1.8 min (60 k-points) on 32 vCPUs (AMD EPYC), summing to 3.8 min.", "The learned potential PET-OMat, finite-difference Hessian to precondition DFT's relaxation, 2 runs (20 atoms): 11 to 13 s each on 4 vCPUs (AMD EPYC).", "VASP, vdW-DF3-opt2 relaxation, 2 runs (20 atoms, 12 k-points): 4.0 min (6 steps) and 4.0 min (5 steps) on 32 vCPUs (AMD EPYC).", "VASP, vdW-DF3-opt2 single point with band energies (20 atoms, 24 k-points, bands at 104 k-points): 4.3 min on 32 vCPUs (AMD EPYC).", "Together these used 8.6 vCPU-hours."]}}